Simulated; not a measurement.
{"formula": "Co2Sb3Te", "space_group": "Pm", "property": "optical response and colour of a metal", "method": {"name": "r²SCAN", "program": "dft", "known_error": "In our tests on 21 metals, its reflectance near 633 nm missed the measured one by 4 percentage points in the median, but by 19 to 28 in copper, TiN and AuAl₂, and in an earlier test by 38 in VN."}, "notes": ["The spectrum is that of independent particles, without local fields or spin–orbit coupling. The free electrons' damping isn't calculated, but taken as 0.1 eV. The transitions between bands are smeared by 0.1 eV, and their lifetimes, which would smooth peaks and dips, are left out.", "A reflectance is a flat surface's at normal incidence, and the colour is that of its mirror reflection in daylight. They and ε are means over polarisations. The film is free-standing and has that mean ε, and the sunlight is AM1.5G. The sphere is far smaller than the wavelength, and a value for a range is a mean over photon energy.", "The lowest plasmon is taken as the first energy at which ε₁ rises through zero with an ε₂ under 2, or under 5 if that zero is sharp. The strongest peak of energy loss can lie far higher. Over 8 eV ε₁ often grazes zero, so the plasmon can be many eV wide, and another zero could have counted. Its energy hasn't been tested against measurement.", "The remaining notes are on the crystal's structure and ground state.", "r²SCAN puts the magnetic metals Cr, Fe and Co too low in energy beside many of their compounds, so this crystal's energy above the hull may be too high."], "values": {"unscreened_plasma_energy_of_free_electrons_eV": 2.9, "least_unscreened_plasma_energy_over_polarisations_eV": 2.04, "polarisation_of_plasmon_and_onset": "in the direction in which the crystal conducts best", "lowest_plasmon_eV": 18.15, "interband_onset_eV": null, "reflectance_percent": {"450 nm": 54, "550 nm": 53, "633 nm": 51, "650 nm": 50}, "permittivity_at_633_nm": {"ε1": 18, "ε2": 22}, "interband_ε2": {"0.5 eV": 14, "0.75 eV": 9.9, "1 eV": 11, "1.25 eV": 15, "1.5 eV": 19, "2 eV": 23, "3 eV": 26, "5 eV": 8.8}, "colour_CIELAB": {"L*": 77, "a*": 0, "b*": -2, "C*": 2}, "sunlight_absorbed_by_an_opaque_piece_percent": 49, "daylight_through_a_10_nm_film_percent": 17, "width_of_hyperbolic_range_eV": 0.0, "absorption_of_a_small_sphere_in_water_um2_per_um3": {"400 to 700 nm": 7.7, "700 to 1350 nm": 2.9}, "mean_interband_ε2_from_800_to_2500_nm": 14}, "structure": {"cell": {"a": 5.341, "b": 3.672, "c": 6.284, "beta": 90.59}, "sites": [["Co", "1a", 0, 0, 0], ["Co", "1b", 0.4959, 0.5, 0.4974], ["Sb", "1a", 0.2087, 0, 0.6397], ["Sb", "1a", 0.7869, 0, 0.358], ["Sb", "1b", 0.719, 0.5, 0.8531], ["Te", "1b", 0.2887, 0.5, 0.1357]], "relaxed_in": "r²SCAN", "starting_structure": "a guess, made by putting other elements into another crystal's structure, and relaxing or resizing it with learned potentials"}, "ground_state": {"method": "r²SCAN", "program": "dft", "energy_above_hull_meV_per_atom": 18, "magnetic_order": "none"}, "notes_on_the_results": {"notes": ["The free electrons' plasma energy is 2.90 eV (3.8 along b, 2.5 at 15° from a and 2.0 at 14° from c). The plasmon is given for light polarised in the direction in which the crystal conducts best. That polarisation's ε₁ first rises through zero at 0.77 eV, but with an ε₂ of 13 that is too damped to count as a plasmon. The lowest zero that is sharp, or has little loss, is the plasmon at 18.15 eV.", "Up to 8 eV, the mean ε₂ of the transitions between bands has a local peak of 26 at 3.1 eV. For light polarised in the direction in which the crystal conducts best, the ε₂ of the transitions between bands is already over 1 at 0.3 eV, the lowest energy that is looked at, so no onset is given. A clear window, in which it stays under 1 just above the plasmon, is looked for only where the plasmon lies under 5 eV.", "At 633 nm, depending on the polarisation, the reflectance runs from 49 to 52%, a contrast of 3 points.", "The absorption of a small sphere of it in water has no strong, clear peak between 0.5 and 5 eV, but rises to 59 μm² per μm³ by 5 eV. The sphere's plasmon needs ε₁ near −3.5 and a small ε₂.", "From 2.77 eV to 3.64 eV, ε₁ is negative for one polarisation and positive for another, and that is the widest of several such stretches. But to count as hyperbolic it has to be larger in size than ε₂ in both, and no such range is 0.05 eV wide. Within that stretch it comes nearest at 3.35 eV, where ε is −3.4 + 19i along b and 4.7 + 27i at 11° from a."]}, "run_times": {"this_property": ["r²SCAN single point with independent-particle optics (6 atoms, 480 k-points, 240-point k-mesh for the optics, 94 bands, k·p interpolation between the k-points): 1.8 min on 4 vCPUs (AMD EPYC)."]}}